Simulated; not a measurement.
{"step": "Al(CH3)Br2* → Al(CH3)Br* + Br*", "face": "Mo(111)", "about": "Part of a network of reactions for the thermal atomic layer deposition of Mo on itself. The slab was cut from the crystal at rev-vdW-DF2's lattice (a = 3.149 Å), and is 9.7 Å thick, with its lowest 50% of atoms held. In rev-vdW-DF2 its surface energy is 8% above that of the lowest face that was tried, (110). In rev-vdW-DF2's tests of this slab with Cl, CO and an adatom, a finer k-mesh than the energies' moved an energy of adsorption by up to 0.03 eV (1.5%), a wider cell (where the site was the same) by 0.010 eV (0.6%), and more held layers by 0.06 eV (3.7%), where the percentages are of those energies' mean size.", "method": "Plane-wave PAW DFT in our DFT code. rev-vdW-DF2 made the structures and vibrations, from starts that learned potentials proposed, and r²SCAN+rVV10, optB88-vdW and RPBE are single points on those structures. optB88-vdW is close kin to rev-vdW-DF2, so their agreement shows little, and RPBE has no dispersion, so it binds large fragments too weakly. A star marks what is adsorbed. Each fragment is alone in its cell on a clean face, where a film that grows is crowded and rough. Energies are electronic, with no zero-point energy unless they say so. The slab is Mo84, with its lowest 42 atoms held, in a cell of 1.20 nm² by 25 Å, with a dipole correction. Its k-mesh is 2×2 shifted for structures and 3×3 shifted for energies, which are extrapolated from a Gaussian smearing of 0.2 eV. Each energy had a search for lower electronic states. rev-vdW-DF2's also tested for a magnet, and the other methods have spin only where it found one. Wavenumbers are with the slab held still, so by the reduced mass the stretch of a bond to one of its atoms is too low, by up to about half where that atom is much the lighter. Reactants and products are each at their lowest found, and apart, from runs that aren't among those timed here. Free molecules and solids were relaxed in rev-vdW-DF2 too, in cells and meshes of their own, and each method has one cutoff for them and the slab. Atoms count as bonded within 1.22 times the sum of their covalent radii plus 0.1 Å, and hollows of different stacking aren't told apart.", "search": "The learned potential PET-MAD began 18 scans and 40 guesses with the bonds half made, and refined the lowest, which it also tried at 24 other places. Another learned potential climbed from 32 copies of the lowest tops. DFT tried 2 of the lowest paths, and a lower one may exist. Moves between sites and conformers are taken to be faster than the step. One calculator jumped between all these structures, which is the likely cause of any warning on its trajectory's energy.", "known_errors": ["Against 15 barriers of small molecules on Ru, Rh, Ir and NiAl, derived from measurements (three are those of functionals that match molecular beams, one of them RPBE), the mean absolute error was 0.41 eV (46% of the mean size) in rev-vdW-DF2, 0.50 (55%) in r²SCAN+rVV10, 0.35 (39%) in optB88-vdW and 0.16 (18%) in RPBE. On average rev-vdW-DF2 put the 7 from the gas 0.56 eV (77%) too low, the 5 splittings on the surface 0.29 eV (31%) too low and the 3 recombinations 0.28 eV (22%) too high. In rev-vdW-DF2, 29 differences between them of over 0.2 eV (0.87 on average) were 58% off, and 86% had the right sign. So rev-vdW-DF2 missed our pass mark (0.2 eV and 25%, with differences under 50% off and 85% right in sign). RPBE met it. Trends between faces are barely tested. No measured case had a halogen, a precursor or a large ligand, or was on Mo or a silicide.", "In all 26 whole reactions that were checked against tabulated enthalpies (of metal halides, carbonyls and RuO₄), all four methods put the way from the gaseous precursor to the film too far uphill, by a mean 1.6 to 1.9 eV a molecule (47% to 57% of the mean size). Their spread doesn't show this error, and how it's shared among the steps is unknown.", "A random 162 steps were searched again on PET-MAD alone, about three times as hard and from another seed. In rev-vdW-DF2 its top was over 0.1 eV lower (about 14% of a typical barrier) in 24, and that much higher in 11. Only 10 of the lower ones were converged saddles that lead to the products, and those were at most 0.5 eV lower.", "As a test of the program alone, VASP made r²SCAN+rVV10 single points on the same structures for 1099 steps of smaller fragments without spin. Its barriers differed from our DFT code's by a mean 0.004 eV (0.6% of their mean size), and by at most 0.03."], "outcome": "The top is a saddle that was converged on DFT's forces, with a negative curvature along its mode. DFT relaxations from its two sides gave the structures before and after it. Those could stop at 0.05 eV/Å, so either may be a shelf and no true minimum.", "top_above_the_reactants_eV": {"rev-vdW-DF2": 0.18, "r²SCAN+rVV10": 0.23, "optB88-vdW": 0.16, "RPBE": 0.14, "range": "0.09 eV, 51% of their mean size (0.07 eV without RPBE)"}, "top_above_the_free_molecule_eV": {"rev-vdW-DF2": -3.54, "r²SCAN+rVV10": -3.98, "optB88-vdW": -3.46, "RPBE": -2.43, "range": "1.55 eV, 46% of their mean size (0.52 eV without RPBE)", "signs": "agree"}, "reaction_energy_eV": {"rev-vdW-DF2": -0.33, "r²SCAN+rVV10": -0.38, "optB88-vdW": -0.32, "RPBE": -0.29, "range": "0.09 eV, 27% of their mean size (0.06 eV without RPBE)", "signs": "agree"}, "rates": {"about": "By transition-state theory, at kT/h over the highest in free energy of the top and the two sides, with no tunnelling, diffusion or count of equivalent paths. Where two fragments meet, a constant is per site, and is to be multiplied by both coverages. The adsorbate's atoms vibrate harmonically on a rigid slab, with imaginary modes and those under 50 cm⁻¹ raised to that, which understates the entropy of what is loosely bound.", "°C": [200, 300, 400], "forward": {"rev-vdW-DF2_zero_point_change_to_the_top_eV": 0.0, "rev-vdW-DF2_prefactor_over_the_top_at_300_°C_per_s": "1.9e+12", "log10_rate_constant_per_s": {"rev-vdW-DF2": [10.3, 10.7, 10.9], "r²SCAN+rVV10": [9.8, 10.2, 10.5], "optB88-vdW": [10.6, 10.9, 11.1], "RPBE": [10.8, 11.0, 11.2], "range": [1.0, 0.8, 0.7], "range_without_RPBE": [0.8, 0.7, 0.6]}}, "backward": {"rev-vdW-DF2_zero_point_change_to_the_top_eV": 0.01, "rev-vdW-DF2_prefactor_over_the_top_at_300_°C_per_s": "1.0e+12", "log10_rate_constant_per_s": {"rev-vdW-DF2": [6.5, 7.5, 8.1], "r²SCAN+rVV10": [5.4, 6.6, 7.4], "optB88-vdW": [6.9, 7.8, 8.4], "RPBE": [7.3, 8.1, 8.7], "range": [1.9, 1.5, 1.3], "range_without_RPBE": [1.5, 1.2, 1.0]}}, "from_the_gas": {"about": "Of an ideal gas that is trapped at every collision, and then either leaves or takes this step, on 15 sites a nm².", "collisions_per_site_and_s_at_10_Pa": [5700.0, 5200.0, 4800.0], "log10_chance_per_collision": {"rev-vdW-DF2": [0.0, 0.0, 0.0], "r²SCAN+rVV10": [0.0, 0.0, 0.0], "optB88-vdW": [0.0, 0.0, 0.0], "RPBE": [0.0, 0.0, 0.0], "range": [0.0, 0.0, 0.0], "range_without_RPBE": [0.0, 0.0, 0.0]}}}, "in_rev-vdW-DF2": {"apart": {"Al(CH3)Br2*": "Al to 7 Mo; Br to 1 Mo (×2); C to 1 Mo", "Al(CH3)Br*": "Al to 7 Mo; Br to 1 Mo; C to 1 Mo", "Br*": "Br to 3 Mo"}, "along_the_path": {"before": {"eV_against_the_top_on_the_structures_mesh": -0.17, "parting_Al1–Br2_Å": 2.61, "bonded": "Al to 7 Mo; Br to 1 Mo (×2); C to 1 Mo"}, "top": {"eV_against_the_top_on_the_structures_mesh": 0.0, "parting_Al1–Br2_Å": 3.77, "bonded": "Al to 7 Mo; Br to 1 Mo (×2); C to 1 Mo"}, "after": {"eV_against_the_top_on_the_structures_mesh": -0.59, "parting_Al1–Br2_Å": 4.8, "bonded": "Al to 7 Mo; Br to 3 Mo; Br to 1 Mo; C to 1 Mo"}}, "at_the_top": {"bonds_to_the_slab_Å": {"Al1–Mo(s)": [2.62, 2.66, 2.81, 2.87, 3.03, 3.06, 3.16], "Br2–Mo(s)": [2.48], "Br3–Mo(s)": [2.64], "C4–Mo(s)": [2.33]}, "own_bonds_Å": {"Al1–Br3": 2.52, "Al1–C4": 2.14, "C4–H5": 1.11, "C4–H6": 1.12, "C4–H7": 1.1}, "bader_charge_e": -0.52, "bader_charges_e": {"Al1": 1.32, "Br2": -0.53, "Br3": -0.67, "C4": -0.72, "H5": 0.04, "H6": 0.01, "H7": 0.03}, "work_function_eV": {"clean": 4.27, "with_it": 4.47}, "d_band_centre_of_the_bonded_atoms_when_clean_eV": -0.17, "largest_move_of_a_slab_atom_Å": 0.14, "wavenumbers_cm-1": "43i 25 36 69 114 133 173 186 194 216 291 307 445 537 620 1178 1346 1380 2804 2923 2980", "structure_Å": "Al1 0.00 0.00 1.05; Br2 3.44 -0.55 2.47; Br3 -0.37 1.93 2.62; C4 -0.95 -1.45 2.30; H5 -0.14 -1.27 3.02; H6 -0.94 -2.56 2.19; H7 -1.89 -1.13 2.79; Mo(s) 0.07 0.09 -1.57; Mo(s) -2.44 0.58 -0.70; Mo(s) 0.91 -2.31 -0.69; Mo(s) 1.74 1.99 -0.69; Mo(s) -0.82 2.58 0.10; Mo(s) 2.63 -0.41 0.13; Mo(s) -1.65 -1.86 0.11"}}, "notes": ["No barrier was sought between the gas and its adsorbed state."], "run_times": ["a search for a fragment's poses with the learned potential PET-MAD (91 atoms): 676 s on 16 vCPUs (Intel Xeon).", "a search for a step's saddles with the learned potential PET-MAD (91 atoms): 776 s on 16 vCPUs (AMD EPYC).", "rev-vdW-DF2 search for a saddle and its ends in our DFT code, with the learned potential PET-MAD choosing the steps (91 atoms): 2,261 s on 16 vCPUs (Intel Xeon).", "rev-vdW-DF2 relaxation of a slab in our DFT code (84 atoms): 71 s on 16 vCPUs (Intel Xeon).", "rev-vdW-DF2 single point on a slab in our DFT code, with a search for lower electronic states, 3 runs (84 to 91 atoms): 55 to 929 s each on 16 vCPUs (AMD EPYC, Intel Xeon).", "r²SCAN+rVV10 single point on a slab in our DFT code, with a search for lower electronic states, 2 runs (84 to 91 atoms): 183 to 337 s each on 16 vCPUs (AMD EPYC, Intel Xeon).", "optB88-vdW single point on a slab in our DFT code, with a search for lower electronic states, 2 runs (84 to 91 atoms): 81 to 154 s each on 16 vCPUs (Intel Xeon).", "RPBE single point on a slab in our DFT code, with a search for lower electronic states, 2 runs (84 to 91 atoms): 78 to 168 s each on 16 vCPUs (AMD EPYC, Intel Xeon).", "searches for saddles and their ends with a learned potential, and not DFT (91 atoms): 42 s on one shared H100.", "rev-vdW-DF2 force constants of an adsorbate by finite differences in our DFT code, 2 runs (91 atoms): 429 to 1,816 s each on 16 vCPUs (AMD EPYC, Intel Xeon)."]}